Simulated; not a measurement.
{"formula": "LaZnAsO", "space_group": "P4/nmm", "property": "band gap under pressure", "method": {"name": "r²SCAN, from cells of slightly less and more volume with the shape and atoms relaxed, at 0 K", "program": "dft", "known_error": "In our tests of r²SCAN on nine mostly stiff crystals without moments, the gap's dE/d ln V was on average 1.0 eV from the measured one and its dE/dP 7 meV per GPa, though a soft crystal's error per GPa can be many times that."}, "values": {"gap_slope_with_pressure_meV_per_GPa": -16.7, "gap_slope_with_log_volume_eV": 1.22, "least_direct_gap_slope_with_log_volume_eV": 1.22, "hydrostatic_bulk_modulus_GPa": 73.2}, "structure": {"origin_choice": 2, "cell": {"a": 4.09, "c": 9.109}, "sites": [["La", "2c", 0.25, 0.25, 0.3662], ["Zn", "2a", 0.75, 0.25, 0], ["As", "2c", 0.25, 0.25, 0.8314], ["O", "2b", 0.75, 0.25, 0.5]], "relaxed_in": "r²SCAN", "starting_structure": "a calculated one from the Materials Project"}, "ground_state": {"method": "r²SCAN", "program": "dft", "energy_above_hull_meV_per_atom": 0, "band_gap_eV": 0.88, "magnetic_order": "none"}, "notes_on_the_results": {"notes": ["With 2% less and more volume (steps of 0.02 in ln V), and the shape and atoms relaxed, the pressure changes by +1.53 and −1.40 GPa, which is a bulk modulus of 73.2 GPa. Each 1% of volume changes a by 0.24% and c by 0.51%.", "The r²SCAN gap changes by −27 meV when squeezed and by +22 meV when stretched, so dE/d ln V is 1.22 eV and dE/dP is −16.7 meV per GPa.", "The gap stays direct, so the least direct gap has nearly the same slope.", "The remaining notes are on the crystal's structure and ground state.", "At its size, the gap in r²SCAN is typically 20 to 40% too narrow, by our tests, and can be under half the real one."]}, "run_times": {"this_property": ["r²SCAN relaxation in a fixed cell, 5 runs (8 atoms, 256 k-points): from 12 s (1 step) to 24 s (3 steps) on 4 vCPUs (AMD EPYC), summing to 93 s.", "r²SCAN single point with band energies, 3 runs (8 atoms, 144 k-points, bands at 24 k-points): 10 to 11 s each on 4 vCPUs (AMD EPYC), summing to 31 s.", "Together these used 8.3 vCPU-minutes."]}}